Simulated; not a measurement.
{"formula": "NiRh4Pd", "space_group": "P4/mmm", "property": "band gap", "method": {"name": "HSE06, without phonons or spin–orbit coupling", "program": "dft", "known_error": "In our tests HSE06 closed several narrow gaps, of up to 0.3 eV, and an optical one of 0.75 eV. A zero can also be false where the real crystal has a lower symmetry."}, "notes": ["The remaining notes are on the crystal's structure and ground state.", "r²SCAN can give a metal moments that are too large, or that the real one lacks, and can choose the wrong order."], "caution": "Some of these results are doubtful; see the notes after them.", "values": {"band_gap_eV": 0.0}, "structure": {"cell": {"a": 2.684, "c": 11.266}, "sites": [["Ni", "1a", 0, 0, 0], ["Rh", "2g", 0, 0, 0.3225], ["Rh", "2h", 0.5, 0.5, 0.1572], ["Pd", "1d", 0.5, 0.5, 0.5]], "relaxed_in": "r²SCAN", "starting_structure": "a calculated one from the Alexandria database"}, "ground_state": {"method": "r²SCAN", "program": "dft", "energy_above_hull_meV_per_atom": 71, "band_gap_eV": 0.0, "magnetic_order": "ferromagnetic", "kind_of_order_is_decided_in_this_method": false}, "notes_on_the_results": {"notes": ["Neither spin has a gap at the Fermi level in HSE06.", "HSE06's result is from a start with a U on the d or f orbitals (but none in the result), which ends 28 meV per atom below the usual start, with no atom moved.", "The moments change markedly in HSE06: one on Rh is 1.37 μB, against 0.48 μB in r²SCAN.", "In a metal a hybrid usually overstates the moments of d electrons, so the larger moment needn't be the right one.", "The remaining notes are on the crystal's structure and ground state.", "The magnetic order is undecided, since the lowest states are too close to rank with confidence."]}, "run_times": {"this_property": ["HSE06 single point with band energies (6 atoms, 200 k-points, bands at 9 k-points, spin-polarised): 7.6 min on 16 vCPUs (Intel Xeon).", "HSE06 single point (6 atoms, 200 k-points, spin-polarised): 24 s on 16 vCPUs (AMD EPYC).", "HSE06 single point with band energies (6 atoms, 200 k-points, bands at 9 k-points, spin-polarised): 36 s on 16 vCPUs (AMD EPYC).", "Together these used 2.3 vCPU-hours."]}}